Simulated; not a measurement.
{"formula": "Rb4PaNp3Te8", "space_group": "R-3m", "property": "orbital make-up of the electronic states", "method": {"name": "r²SCAN+rVV10, with Löwdin's projections of the states", "program": "our DFT code", "known_error": "In our tests on 61 crystals, our DFT code and VASP agreed within 0.05 eV on a centre and 1 point on a share nine times in ten, but another choice of orbitals often changes a share by 10 to 60% of itself, and typically moves a centre by 0.1 eV, or by 0.3 for an early metal's d and 0.7 for a metal's p."}, "notes": ["Our DFT code projects the states on free atoms' orbitals, made orthogonal by Löwdin's method, and our own script averages over energy, so counts and shares are approximate.", "A shell's centre is the mean energy of the middle 80% of its filled states, over all its element's atoms, and its marks are the means around their 10% and 90% points. Its count includes its share of the bonds, so a formally empty shell has one too.", "Energies are from the Fermi level, and states are counted down to −12 eV, or −17 for Rb 4p, Pa 6d, Np 6d, Te 5s and Te 5p. A shell may have gaps between its marks, so its centre is a mean and needn't be a level. Weight in a distant band can pull a mark far out, and the centre too.", "In reality the 5f states of Pa and Np are much changed by spin–orbit coupling and by correlation, which are left out, so their figures are only a rough guide.", "Densities of states are of both spins, and are converged to about 5%, except beside narrow peaks and in dips. Those at the Fermi level are averaged over about 0.1 eV, so beside a steep edge they take in its tail.", "The empty d shell of Rb isn't projected on, though those of Ca, Sr and Ba are. So the other atoms' figures take in part of that weight, and can read up to about a fifth higher than they would beside one of those three.", "The rest of the states lies in shells that aren't named, such as most elements' outer s, or in no orbital, as between the atoms. Most metals' empty p shells aren't projected on, so their neighbours' counts and shares take in part of that weight.", "The d shells of Pa and Np are wide enough to take in part of the neighbours' states, so their weight in the filled states and at the Fermi level can be too high.", "These states are calculated without spin–orbit coupling, which would split Rb 4p and Te 5p.", "The remaining notes are on the crystal's structure and ground state.", "Few compounds of Pa have been made, so a missing competing phase is likelier than usual.", "A partly filled 5f shell has several states in r²SCAN, and a calculation can end in one that is up to 0.1 eV per atom above the lowest, with another gap and another ranking of the magnetic orders. In our tests, r²SCAN's volumes for metals with moments on uranium, plutonium or americium ran from 6% too small to 15% too large.", "The ground state's moments on protactinium and neptunium are the spins alone, without the orbital moments that spin–orbit coupling brings. The real moments on protactinium and neptunium, and their order, may be quite different, and in many such metals they vanish.", "r²SCAN+rVV10 can give a metal moments that are too large, or that the real one lacks, and can choose the wrong order."], "caution": "The crystal's structure or ground state is in some doubt; see the notes after the results.", "structure": {"cell": {"a": 9.136, "c": 25.44}, "sites": [["Rb", "3a", 0, 0, 0], ["Rb", "9e", 0.5, 0, 0], ["Pa", "3b", 0, 0, 0.5], ["Np", "9d", 0.5, 0, 0.5], ["Te", "6c", 0, 0, 0.2361], ["Te", "18h", 0.1651, 0.8349, 0.5691]], "relaxed_in": "r²SCAN+rVV10", "starting_structure": "a calculated one from the Alexandria database"}, "values": {"filled_shells": {"Rb 4p": {"electrons_per_atom": 6.0, "centre_eV": -12.63, "lower_mark_eV": -12.8, "upper_mark_eV": -12.2}, "Pa 6d": {"electrons_per_atom": 2.4, "centre_eV": null, "lower_mark_eV": null, "upper_mark_eV": -2.1}, "Pa 5f": {"electrons_per_atom": 1.9, "centre_eV": -0.77, "lower_mark_eV": -2.9, "upper_mark_eV": -0.1}, "Np 6d": {"electrons_per_atom": 2.0, "centre_eV": null, "lower_mark_eV": null, "upper_mark_eV": -1.8}, "Np 5f": {"electrons_per_atom": 4.2, "centre_eV": -1.55, "lower_mark_eV": -2.5, "upper_mark_eV": -1.3}, "Te 5s": {"electrons_per_atom": 1.7, "centre_eV": -11.49, "lower_mark_eV": -12.2, "upper_mark_eV": -11.0}, "Te 5p": {"electrons_per_atom": 4.7, "centre_eV": -3.16, "lower_mark_eV": -4.2, "upper_mark_eV": -2.3}}, "states_at_the_fermi_level_per_eV_per_atom": 0.24, "mean_states_per_eV_per_atom_in_ranges_from_the_fermi_level": {"−1.5 to 0 eV": 0.36, "−0.3 to 0 eV": 0.41, "0 to 0.3 eV": 0.34, "0 to 1.5 eV": 1.31}, "shares_at_the_fermi_level_percent": {"Pa 5f": 44, "Np 6d": 26, "Pa 6d": 10, "Te 5p": 6, "Np 5f": 6, "the rest": 7}, "states_at_the_fermi_level_per_eV_per_atom_of_its_element": {"Pa 6d": 0.39, "Pa 5f": 1.68, "Np 6d": 0.33, "Np 5f": 0.079, "Te 5s": 0.002, "Te 5p": 0.03}}, "ground_state": {"method": "r²SCAN+rVV10", "program": "our DFT code", "energy_above_hull_meV_per_atom": 9, "magnetic_order": "ferromagnetic", "kind_of_order_is_decided_in_this_method": false}, "notes_on_the_results": {"notes": ["Part of Pa 6d lies far down, among the s bands, which pull its lower mark down to −11.0 eV, and can pull its centre too, which comes out at −4.20 eV, so neither is given as a value.", "Part of Np 6d lies far down, among the s bands, which pull its lower mark down to −11.0 eV, and can pull its centre too, which comes out at −4.04 eV, so neither is given as a value.", "Within 1.5 eV of the Fermi level the density of states, per eV and atom and averaged over about 0.1 eV, is highest (2.47) at +1.40 eV. Unaveraged, it is under 0.002, as in a gap or a very light band, from about −1.07 to −0.32 eV.", "The remaining notes are on the crystal's structure and ground state.", "The magnetic order is undecided, since the lowest states are too close to rank with confidence.", "The ground state's Fermi level lies about 0.3 eV above a gap of about 0.8 eV, with 2 electrons between them for every 16 atoms. DFT can miss strong correlation in the 5f bands of protactinium and neptunium, so the real states at the Fermi level may be quite different.", "Spin–orbit coupling takes the ground state's density of states at the Fermi level from 0.24 to 0.38 per eV per atom."]}, "run_times": {"this_property": ["Our DFT code, r²SCAN+rVV10 single point with density of states (16 atoms, 5×5×5 k-mesh, 9×9×9 k-mesh for the density of states, spin-polarised): 5.3 min on 16 vCPUs (Intel Xeon)."]}}